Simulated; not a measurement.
{"material": "amorphous Ba₂Nd₂O₅ on 4H-SiC", "family": "amorphous insulators on GaN and silicon carbide", "design": {"channel": "4H-SiC", "host": "Nd", "guest": "Ba", "share": 0.5, "nitrogen": 0}, "what": "band alignment of amorphous Ba₂Nd₂O₅ on 4H-SiC(0001)", "method": "The line-up is the mean of 10 stacks in r²SCAN, and the insulator's edges are the median of 6 vibrating cells in dielectric-dependent PBE0. All were quenched with the learned potential PET-MAD. The channel's edges are HSE06's, with spin–orbit coupling. The code is our DFT code, but for the channel's lattice and spin–orbit shift and the permittivity, which are VASP's. The interfaces are abrupt, with no interlayer. A stack has a gap if r²SCAN gives it over 0.3 eV at its one k-point. The others are averaged in, and the barriers are unsound if they are the majority. The optical permittivity is from r²SCAN in VASP.", "check_against_measurements": {"summary": "Barriers for holes were compared with 18 photoemission values from three groups, mostly of simple oxides on GaN. A change of insulator within one group's values was 0.63 eV off, against 1.03 eV for predicting no change, but among the metal oxides alone it was hardly better than predicting no change. Barriers for electrons failed the same check (1.6 eV off, no better than no change), and oxynitrides, the interface's own dipole and the other properties are unchecked.", "properties": {"barrier for holes": {"bar": "missed, with an error in a change of 0.63 eV, where 0.5 was allowed and predicting no change gives 1.03", "least_change_taken_as_resolved": "0.65 eV"}}, "failed": {"barrier for electrons": "an error in a change of 1.63 eV, against a bar of 0.50 and 1.60 for predicting no change"}}, "known_limit": "Against 12 measured cases on GaN and SiC, ten of this method's conduction edges were within about 0.8 eV, as often high as low. MgO's was about 3 eV too low, and that of an oxide of Al and Ti 1.5 eV too high. So a change in the barrier for electrons between insulators was no better than predicting none. Where our DFT code holds a lanthanide's 4f shell in the core, it uses pslibrary's PAW files with an added f projector. That projector was set by agreement with VASP, so a repeat in VASP isn't wholly independent.", "caveats": ["The learned potential treated Nd as La. DFT has Nd with its 4f shell in the core, so the edges leave out any 4f levels.", "By our own rule, a cell is partly crystallised if its cations' strongest Bragg peak is over half a perfect crystal's. Glassy ones have 0.15 to 0.4 of it, and some lie between.", "The hybrid's gaps of these glasses can miss those of real films by about 2 eV either way. Silica's is 9.9 eV against a measured 8.9 (Afanas'ev and Stesmans, 2000), and MgO's barriers on GaN are 2.3 eV for holes and 0.1 for electrons, against a measured 1.2 and 2.8 (Supardan and colleagues, 2019)."], "percent_of_stacks_with_a_gap": 100.0, "channel_gap_ev": 3.137, "values": {"electron_barrier_ev": -0.158, "hole_barrier_ev": 1.154, "insulator_gap_ev": 4.133, "density_g_cm3": 5.596, "optical_permittivity": 3.704}, "standard_errors_of_sampling": {"electron_barrier_ev": 0.184, "hole_barrier_ev": 0.163, "insulator_gap_ev": 0.151, "density_g_cm3": 0.05, "optical_permittivity": 0.034}, "partly_crystallised_but_counted_with_the_rest": {"stacks": "0 of 10", "cells_of_the_glass": "0 of 6"}, "definitions": "The barrier for holes is the channel's valence edge less the insulator's, and that for electrons is the insulator's conduction edge less the channel's. By our own rule, the glass's valence edge passes over one filled level for every 20 anions, which in oxides usually puts it 0.2 to 0.7 eV under the highest, and with nitrogen can put it further. Its conduction edge passes over up to as many empty levels that are spread over fewer than ten atoms.", "run_times": ["r²SCAN and HSE06 on the channel's crystal in our DFT code (8 atoms): 8 s on 16 vCPUs (Intel Xeon).", "melt, quench and vibrations of the glass with PET-MAD, 6 runs (90 atoms): 1,084 to 1,585 s each on 4 vCPUs (AMD EPYC).", "r²SCAN relaxation of the glass in our DFT code, 6 runs (90 atoms): 203 to 936 s each on 16 vCPUs (AMD EPYC, Intel Xeon).", "levels of the glass in our DFT code, once with HSE06 and twice with dielectric-dependent PBE0, 6 runs (90 atoms): 260 to 542 s each on 16 vCPUs (AMD EPYC).", "melt and quench of the insulator on the channel with PET-MAD, 10 runs (261 atoms): 776 to 1,365 s each on 16 vCPUs (AMD EPYC, Intel Xeon).", "r²SCAN relaxation of the stack in our DFT code, 10 runs (357 atoms): 245 to 830 s each on 16 vCPUs (AMD EPYC, Intel Xeon)."]}